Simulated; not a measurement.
{"formula": "Co2Sn3Se3", "space_group": "R-3", "property": "band gap under pressure", "method": {"name": "r²SCAN, from cells of slightly less and more volume with the shape and atoms relaxed, at 0 K", "program": "dft", "known_error": "In our tests of r²SCAN on nine mostly stiff crystals without moments, the gap's dE/d ln V was on average 1.0 eV from the measured one and its dE/dP 7 meV per GPa, though a soft crystal's error per GPa can be many times that."}, "notes": ["The slopes leave out spin–orbit coupling, which can change them."], "values": {"gap_slope_with_pressure_meV_per_GPa": 21.4, "gap_slope_with_log_volume_eV": -1.94, "least_direct_gap_slope_with_log_volume_eV": -2.11, "hydrostatic_bulk_modulus_GPa": 90.6}, "structure": {"cell": {"a": 12.355, "c": 15.078}, "sites": [["Co", "6c", 0, 0, 0.243], ["Co", "18f", 0.0005, 0.4973, 0.7583], ["Sn", "18f", 0.0044, 0.838, 0.3396], ["Sn", "18f", 0.057, 0.2705, 0.9429], ["Se", "18f", 0.0116, 0.8372, 0.834], ["Se", "18f", 0.0553, 0.4496, 0.1043]], "relaxed_in": "r²SCAN", "starting_structure": "a calculated one from the Materials Project"}, "ground_state": {"method": "r²SCAN", "program": "dft", "energy_above_hull_meV_per_atom": 0, "band_gap_eV": 0.65, "band_gap_with_spin_orbit_eV": 0.65, "magnetic_order": "none"}, "notes_on_the_results": {"notes": ["With 2% less and more volume (steps of 0.02 in ln V), and the shape and atoms relaxed, the pressure changes by +1.90 and −1.73 GPa, which is a bulk modulus of 90.6 GPa. Each 1% of volume changes a by 0.35% and c by 0.31%.", "The r²SCAN gap changes by +40 meV when squeezed and by −38 meV when stretched, so dE/d ln V is −1.94 eV and dE/dP is 21.4 meV per GPa.", "The least direct gap changes by +43 meV when squeezed and by −41 meV when stretched, so its dE/d ln V is −2.11 eV and its dE/dP is 23.2 meV per GPa.", "The remaining notes are on the crystal's structure and ground state.", "At its size, the gap in r²SCAN is typically 20 to 40% too narrow, by our tests, and can be under half the real one."]}, "run_times": {"this_property": ["r²SCAN relaxation in a fixed cell, 5 runs (32 atoms, 54 k-points): from 20 s (1 step) to 46 s (4 steps) on 16 vCPUs (AMD EPYC), summing to 2.8 min.", "r²SCAN single point with band energies, 3 runs (32 atoms, bands at 9 k-points): from 14 s (32 k-points) to 37 s (54 k-points) on 16 vCPUs, summing to 73 s.", "Together these used 64 vCPU-minutes."]}}